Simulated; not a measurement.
{"formula": "MnCu4In", "space_group": "F-43m", "property": "relaxed structure and formation energy", "method": {"name": "r²SCAN", "program": "dft", "known_error": "On magnetic metals in our tests, it missed measured formation enthalpies by 0.08 eV per atom and volumes by 2% on average. Its competing phases and elements may have used any of our builds. Put on one zero, their energies agreed within 0.13 meV per atom in nine of ten, but about one magnetic run in fifty ended in another state."}, "notes": ["A learned potential took the relaxation's first steps, and DFT finished it. No distortion of lower symmetry was looked for, except any that an order of spins or orbitals brings, so the crystal may be unstable against one.", "The hull is built from a list of measured and predicted phases of these elements, in the same method. Most of those were relaxed by a learned potential and then loosely by DFT, which in a few left the potential's cell as it was.", "In our tests the cohesive energies of 22 transition metals missed by 0.4 eV per atom on average, and a compound carries its elements' errors in proportion.", "The states at the Fermi level are averaged over about 0.1 eV.", "The formation energy is relative to antiferromagnetic δ-Mn (lower in r²SCAN than its usual form), fcc Cu and tetragonal In.", "r²SCAN can give a metal moments that are too large, or that the real one lacks, and can choose the wrong order."], "structure": {"cell": {"a": 6.91}, "sites": [["Mn", "4a", 0, 0, 0], ["Cu", "16e", 0.6254, 0.6254, 0.6254], ["In", "4c", 0.25, 0.25, 0.25]], "relaxed_in": "r²SCAN", "before_relaxation": {"source": "a calculated one from the Alexandria database", "space_group": "F-43m", "cell": {"a": 6.988}, "sites": [["Mn", "4a", 0, 0, 0], ["Cu", "16e", 0.6254, 0.6254, 0.6254], ["In", "4c", 0.25, 0.25, 0.25]]}}, "values": {"formation_energy_eV_per_atom": -0.06, "energy_above_hull_meV_per_atom": 0, "cohesive_energy_eV_per_atom": 3.59, "band_gap_eV": 0.0, "states_at_fermi_level_per_eV_per_atom": 0.3, "unenhanced_sommerfeld_coefficient_mJ_per_K2_per_mol_of_atoms": 0.71, "density_g_per_cm3": 8.53, "volume_Å3_per_atom": 13.75, "magnetic_order": "ferromagnetic", "kind_of_order_is_decided_in_this_method": true, "net_moment_μB_per_formula_unit": 4.19, "dimensions_of_bonding": 3, "is_polar": false, "nearest_neighbours_Å": {"Cu–Cu": 2.44, "Mn–Cu": 2.86, "Cu–In": 2.87}, "neighbours": {"Mn": "12 Cu at 2.86 Å and 4 In at 2.99 Å", "Cu": "6 Cu (3 at 2.44 and 3 at 2.45 Å), 3 Mn at 2.86 Å and 3 In at 2.87 Å [icosahedron]", "In": "12 Cu at 2.87 Å and 4 Mn at 2.99 Å"}, "lowest_mixture_of_other_formulas": [{"formula": "Cu7In3", "space_group": "P-1", "share_of_atoms": 0.556, "formation_energy_eV_per_atom": -0.038, "structure_is_from": "the Materials Project"}, {"formula": "MnCu4", "space_group": "I4/m", "share_of_atoms": 0.278, "formation_energy_eV_per_atom": -0.036, "structure_is_by_analogy": true}, {"formula": "Mn2Cu", "space_group": "I4/mmm", "share_of_atoms": 0.167, "formation_energy_eV_per_atom": -0.118, "structure_is_from": "our own calculations"}], "energy_above_that_mixture_meV_per_atom": -9}, "notes_on_the_results": {"notes": ["Another structure of this formula, one from the Materials Project in space group P6_3mc, lies 2 meV per atom below the crystal, which counts as a tie, and has nearly the same volume.", "Its electrons could fill whole bands, but these overlap the next by at least 1.17 eV."]}, "run_times": {"relaxation_and_ground_state": ["The learned potential PET-OMat, first guess at the structure, which DFT may not use (6 atoms): 10 s on 4 vCPUs (AMD EPYC).", "r²SCAN single point, 7 runs (spin-polarised): from 7 s (6 atoms, 7×7×7 k-mesh, light settings) to 29 s (12 atoms, 256 k-points, light settings) on 4 vCPUs, summing to 1.7 min.", "r²SCAN single point, 3 runs (spin-polarised): from 13 s (12 atoms, 500 k-points) to 26 s (24 atoms, 128 k-points, light settings) on 16 vCPUs (AMD EPYC), summing to 58 s.", "r²SCAN relaxation (6 atoms, 432 k-points, spin-polarised, 5 steps): 19 s on 4 vCPUs (Intel Xeon).", "r²SCAN relaxation (12 atoms, 500 k-points, spin-polarised, 4 steps): 20 s on 16 vCPUs (AMD EPYC).", "r²SCAN single point (12 atoms, 500 k-points, spin-polarised): 75 s on 16 vCPUs (AMD EPYC).", "r²SCAN relaxation (12 atoms, 500 k-points, spin-polarised, 4 steps): 2.1 min on 16 vCPUs (AMD EPYC).", "r²SCAN single point with band energies (6 atoms, 10×10×10 k-mesh, bands at 108 k-points, spin-polarised): 25 s on 4 vCPUs (AMD EPYC).", "Together these used 85 vCPU-minutes."]}}